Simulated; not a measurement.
{"formula": "Sc3ZrN3", "space_group": "I-43m", "property": "Bader charges", "method": {"name": "r²SCAN, with Bader's analysis of an all-electron density by linearised augmented plane waves (LAPW), on the structure that was relaxed by PAW", "program": "The DFT code, after a first analysis in the DFT code", "known_error": "LAPW is used since a first analysis by PAW showed a very flat density between the atoms. There a small change of the density can create, remove or multiply the electrons outside the atoms, and the DFT code warns that even a small error or strain can change an atom's charge by over 1 e. We give no figure for LAPW's own error, and these values are for one functional, one volume and one k-mesh, and for its default basis. A larger basis can still change or remove a faint maximum."}, "notes": ["A Bader charge is not an oxidation state: in a salt it's usually smaller, and in an alloy it also counts how the atoms share the space.", "Our own script averages the atoms' charges, and gives any maximum of the density on a bond between two like atoms of a non-metal or metalloid to those atoms.", "Electrons between the atoms, as in an electride, count as an atom's unless the density has a maximum there."], "values": {"mean_charges_e": {"Sc": 1.67, "Zr": 0.91, "N": -1.96}, "mean_basin_volumes_Å3": {"Sc": 10.0, "Zr": 20.7, "N": 14.1}, "electrons_outside_the_atoms_per_formula_unit": 0.05}, "structure": {"cell": {"a": 9.076}, "sites": [["Sc", "24g", 0.1254, 0.1254, 0.3859], ["Zr", "8c", 0.3688, 0.3688, 0.3688], ["N", "24g", 0.1253, 0.1253, 0.6272]], "relaxed_in": "r²SCAN", "starting_structure": "a calculated one from the Alexandria database"}, "ground_state": {"method": "r²SCAN", "program": "dft", "energy_above_hull_meV_per_atom": 51, "magnetic_order": "none"}, "notes_on_the_results": {"notes": ["The density has maxima away from the nuclei, whose 0.05 electrons per formula unit belong to no atom.", "The cell's one such maximum is faint: on the way to a nearby nucleus the density falls by only 0.14%. The charges of a formula unit's atoms add up to the electrons outside the atoms, and so depend on it too.", "No other run in this record confirms LAPW's figures."]}, "run_times": {"this_property": ["r²SCAN single point with Bader charges (28 atoms, 7×7×7 k-mesh): 32 s on 16 vCPUs (AMD EPYC).", "r²SCAN all-electron LAPW single point with Bader charges (28 atoms, 7×7×7 k-mesh): 6.0 min on 4 vCPUs (Intel Xeon).", "Together these used 33 vCPU-minutes."]}}